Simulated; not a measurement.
{"formula": "K2Pb2Se2S", "space_group": "C2/m", "property": "refractive index and optical absorption", "method": {"name": "r²SCAN+rVV10 by independent particles, moved to HSE06's gap, without excitons, local fields, phonons or spin–orbit coupling", "program": "dft", "known_error": "In our tests on 54 crystals with direct gaps over 1.2 eV, it missed the refractive index measured below the gap by 3% on average, while Abbe numbers were about a quarter too high, and absorption near the edge was often only half the measured."}, "notes": ["If p, d or f levels of Pb form a band edge, spin–orbit coupling mixes them, which can brighten a weak or forbidden transition, though not one that parity forbids, and can shrink the spread between polarisations.", "The onsets share the error of HSE06's gap. In our tests on 56 compounds of Tl, Pb or Bi, HSE06 without spin–orbit coupling missed the measured gap by 0.5 eV on average, and was usually too wide.", "Coordinates of k are in the reciprocal axes of the conventional cell.", "The remaining notes are on the crystal's structure and ground state.", "Without spin–orbit coupling, the gap in r²SCAN+rVV10 of a compound of Pb, Bi or Po can be far wider than the real one, as it is in PbTe and Bi₂Te₃.", "With spin–orbit coupling a gap in r²SCAN+rVV10 is usually too narrow, so it needn't be nearer the real one than the gap without."], "caution": "Some of these results are doubtful; see the notes after them.", "structure": {"cell": {"a": 14.773, "b": 4.448, "c": 7.643, "beta": 113.79}, "sites": [["K", "4i", 0.4708, 0, 0.2566], ["Pb", "4i", 0.2017, 0, 0.2529], ["Se", "4i", 0.1498, 0, 0.5643], ["S", "2a", 0, 0, 0]], "relaxed_in": "r²SCAN+rVV10", "starting_structure": "a calculated one from the Alexandria database"}, "values": {"refractive_index_at_long_wavelengths": 2.57, "electronic_permittivity": 6.67, "refractive_index_at_589_nm": 3.07, "refractive_index_at_589_nm_by_polarisation": {"at 26° from c": 2.56, "along b": 2.89, "at 50° from a": 3.76}, "birefringence_at_long_wavelengths": 0.546, "birefringence_at_589_nm": 1.203, "abbe_number": null, "onset_of_direct_absorption_at_1_per_μm_eV": 1.92, "onset_above_band_gap_eV": 0.67, "onset_of_direct_absorption_at_10_per_μm_eV": 2.28, "direct_absorption_at_589_nm_per_μm": 4.0, "efficiency_of_an_ideal_solar_cell_0.5_μm_thick_by_direct_absorption_percent": 17.2}, "ground_state": {"method": "r²SCAN+rVV10", "program": "dft", "energy_above_hull_meV_per_atom": 113, "magnetic_order": "none"}, "notes_on_the_results": {"notes": ["Every transition is moved up by 0.40 eV, which makes the least direct gap 1.59 eV, as in HSE06. The band gap in HSE06 is 1.25 eV, and without phonons nothing is absorbed between the two.", "The transition across r²SCAN+rVV10's least direct gap, at a point near k = (0, 0.05, 0.5), is weak: its Kane energy 2|p|²/m is 0.07 eV, as a mean over polarisations. The first transition at that point whose mean Kane energy is 1 eV or more lies 1.15 eV higher.", "Direct absorption that is under 1 per μm, but can still matter in a thick piece, begins at the least direct gap of 1.59 eV.", "Some polarisation reaches 1 per μm at 1.62 eV, and at 2.12 eV all of them do, a spread of 0.51 eV. The first polarisation lies at 8° from a and the last along b, 90° apart. In between, the strongest absorption falls back to 1.3 per μm, at 1.92 eV.", "Up to 9 eV, the mean ε₂, smoothed by 0.1 eV, has peaks of 4.2 at 2.4 eV, 6.5 at 3.5 eV, 12 at 4.5 eV and 3.5 at 7.6 eV.", "Light of 589 nm lies above the direct gap, so the index there is the real part of a complex one, which we haven't tested and which can change fast with the wavelength. The mean index doesn't rise from 656 nm to 486, where it is 2.96 and 2.87, so it has no Abbe number.", "The mean indices, the absorption, its onsets and the efficiency are from n and k averaged over the three principal polarisations, whose permittivities are the eigenvalues of the complex tensor. The electronic permittivity is the mean of those eigenvalues in the static limit, and so needn't be the mean index squared. At 589 nm the three polarisations have indices of 2.56, 2.89 and 3.76, and coefficients 4πk/λ of 1.3, 0.82 and 9.8 per μm. The onsets that are given for single polarisations are for linear ones, which needn't be these. Where the polarisations differ much, a real film or powder can be far from their mean, depending on its grains' size and orientation.", "Sunlight (AM1.5G) offers 37.6 mA/cm² above the band gap of 1.25 eV, of which a film 500 nm thick on a mirror, with no reflection at its front, absorbs 19.9 by direct transitions. With only the radiative loss of a perfect absorber with that gap, a film's efficiency would be 17.2%. With so indirect a gap a real film also absorbs with a phonon's help, as silicon does, and could be far more efficient.", "Spin–orbit coupling, which is left out, narrows the least direct gap by 0.29 eV, and may move the onsets by as much. The absorption at 589 nm could then be much stronger."]}, "run_times": {"this_property": ["HSE06 single point with band energies (7 atoms, 72 k-points, bands at 7 k-points): 18 s on 16 vCPUs (Intel Xeon).", "r²SCAN+rVV10 single point with independent-particle optics (7 atoms, 80 k-points, 83 bands, k·p interpolation between the k-points): 57 s on 4 vCPUs (Intel Xeon).", "r²SCAN+rVV10 single point with independent-particle optics (7 atoms, 80 k-points, 1 k-point for the optics, 13 empty bands): 34 s on 4 vCPUs (Intel Xeon).", "Together these used 11 vCPU-minutes."]}}